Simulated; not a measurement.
{"formula": "CaLu2O4", "space_group": "Pnma", "property": "point defect", "of": {"defect": "Pm on Ca's site"}, "method": {"name": "HSE06 supercell at one k-point, with the atoms held where r²SCAN left them after a search in PBEsol, and corrected for its size, with the 4f electrons of Pm held in the core, as many as Pm³⁺ has", "program": "VASP 6.6.1, with our DFT code for the band gap and the permittivities, and pydefect 0.10.1 for the correction", "known_error": "This sort of defect wasn't checked systematically, but donors' levels deeper than 0.1 eV were 0.3 eV from measured ones on average, and anion vacancies' 0.5 eV; any level at which the 4f shell of Pm gains or loses an electron is missing, and so is any charge that needs one."}, "notes": ["Charges from +1 to −1 were calculated, in a supercell of 84 atoms whose images lie 9.7 Å apart. There, at one mean-value k-point, away from Γ, VASP relaxed eleven defect structures with PBEsol, and then, with r²SCAN, the best at each charge that the defect held. A relaxation stops, often at its first step in the second functional, once it is predicted to gain under 4 meV more in the first or 8 meV in the second, and that gain is counted. One that runs out of steps may have up to 50 meV left. The size correction (after Kumagai and Oba) uses a static permittivity of 18 to 48 by axis.", "The 4f electrons of Pm are held in the core, so any band edge, level or trapping that they would bring is left out.", "Only the nearest neighbours are listed, so longer bonds may be left out.", "The remaining notes are on the crystal's structure and ground state.", "The gap in r²SCAN is typically 20 to 30% too narrow, by our tests."], "caution": "Some of these results are doubtful; see the notes after them.", "structure": {"cell": {"a": 9.692, "b": 3.285, "c": 11.549}, "sites": [["Ca", "4c", 0.2454, 0.25, 0.1489], ["Lu", "4c", 0.0769, 0.25, 0.8895], ["Lu", "4c", 0.0786, 0.25, 0.3876], ["O", "4c", 0.0781, 0.25, 0.5801], ["O", "4c", 0.2866, 0.25, 0.8185], ["O", "4c", 0.3685, 0.25, 0.5214], ["O", "4c", 0.491, 0.25, 0.2858]], "relaxed_in": "r²SCAN", "starting_structure": "a measured one from the Crystallography Open Database"}, "values": {"host_band_gap_eV": 5.35, "stable_charges": [1, 0, -1], "transition_levels": [{"charges": "+1/0", "above_valence_band_eV": 4.91, "below_conduction_band_eV": 0.43}, {"charges": "0/-1", "above_valence_band_eV": 5.15, "below_conduction_band_eV": 0.2}]}, "ground_state": {"method": "r²SCAN", "program": "our DFT code", "energy_above_hull_meV_per_atom": 32, "magnetic_order": "none"}, "notes_on_the_results": {"notes": ["VASP then ran HSE06 on four of the defect's structures and on the perfect cell, with the atoms held. Those are the states that were stable in r²SCAN or might become so, and the hybrid hasn't tested any other charge. The valence-band top is the perfect cell's highest level, moved by r²SCAN's step from its k-point to the true top, and the gap of 5.3 eV is HSE06's by our DFT code.", "As the Fermi level rises through the gap, the defect's charge goes from +1 to 0, then −1. (+1/0) lies 4.91 eV above the valence-band top and 0.43 eV below the conduction-band bottom. (0/−1) lies 5.15 eV above the valence-band top and 0.20 eV below the conduction-band bottom.", "Counting from the valence-band top, the study from r²SCAN's energies, in the same gap, has (+1/0) at 4.73 eV; (0/−1) unsettled at 5.13 eV. That study's energy at a charge of 0 isn't plain r²SCAN's, whose self-interaction tends to spread a carrier. The trapped electron's energy is taken from its orbital, as calculated in the same structure without that carrier. Not all of that study's levels are settled.", "At a charge of +1, it has 8 O at 2.46 to 2.63 Å, where Ca had 8 O at 2.47 to 2.86 Å. At a charge of 0, with one unpaired electron and 53% of the atoms' spin on one Pm, it has 8 O at 2.49 to 2.62 Å, where Ca had 8 O at 2.47 to 2.86 Å. At a charge of −1, it has 8 O at 2.51 to 2.68 Å, where Ca had 8 O at 2.47 to 2.86 Å.", "With self-interaction taken out, the study in r²SCAN traps an electron 0.62 eV from the conduction-band bottom, at a charge of 0. Methods can differ by half an eV or more on such a carrier, even on one structure.", "HSE06 often makes so wide a gap too narrow, by a few tenths of an eV or, in the widest, by over 2 eV, so levels may lie further from one edge or both than is given, and one just inside the true gap may be missed."]}, "run_times": {"this_property": ["Our DFT code, r²SCAN single point (28 atoms, 24 k-points): 21 s on 4 vCPUs (Intel Xeon 6975P-C).", "Our DFT code, HSE06 single point (28 atoms, 12 k-points): 70 s on 16 vCPUs (Intel Xeon).", "Our DFT code, r²SCAN single point with band energies (28 atoms, 81 k-points, bands at 4 k-points): 30 s on 4 vCPUs (Intel Xeon 6975P-C).", "Our DFT code, r²SCAN DFPT Γ-point phonons, permittivity and Born charges with their ground state (28 atoms, 24 k-points, further k-points of its own for the field's response): 1.8 min on 16 vCPUs (AMD EPYC).", "pydefect, finite-size charge corrections, 18 runs: 2 to 4 s each on 4 vCPUs, summing to 47 s.", "Its runs, timed or not, include those on the perfect crystal, and the semilocal search for the defect's structures."]}}